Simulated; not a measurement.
{"formula": "C14H20CuN4O12Zn", "space_group": "P-1", "property": "orbital make-up of the electronic states", "method": {"name": "r²SCAN+rVV10, with Löwdin's projections of the states", "program": "our DFT code", "known_error": "In our tests on 61 crystals, our DFT code and VASP agreed within 0.05 eV on a centre and 1 point on a share nine times in ten, but another choice of orbitals often changes a share by 10 to 60% of itself, and typically moves a centre by 0.1 eV, or by 0.3 for an early metal's d and 0.7 for a metal's p."}, "notes": ["Our DFT code projects the states on free atoms' orbitals, made orthogonal by Löwdin's method, and our own script averages over energy, so counts and shares are approximate.", "A shell's centre is the mean energy of the middle 80% of its filled states, over all its element's atoms, and its marks are the means around their 10% and 90% points. Its count includes its share of the bonds, so a formally empty shell has one too.", "In our tests against measurement (in arXiv:1505.05245 and arXiv:2007.11150), r²SCAN put the d states of Zn and Cd 1.6 to 3.2 eV too high.", "Energies are from the valence-band top, and states are counted down to −12 eV, or −17 for Zn 3d. A shell may have gaps between its marks, so its centre is a mean and needn't be a level. Weight in a distant band can pull a mark far out, and the centre too.", "The shares of the highest filled and the lowest empty state are means over any states that are degenerate with them. Those within 0.3 eV can differ, since a flatter band nearby can outweigh that state.", "The rest of the states lies in shells that aren't named, such as most elements' outer s, or in no orbital, as between the atoms. Most metals' empty p shells aren't projected on, so their neighbours' counts and shares take in part of that weight.", "The remaining notes are on the crystal's structure and ground state.", "r²SCAN binds monovalent Cu in oxides too weakly against divalent Cu and the metal, by about 0.1 eV for each Cu atom in our test against measurement. So it makes Cu₂O unstable against CuO and Cu, though the real one is stable.", "Without a U, the gap in r²SCAN+rVV10 of a compound with moments on an open d shell can be several times too narrow.", "r²SCAN+rVV10 can choose the wrong magnetic order, or give one to a crystal that really has none."], "caution": "Some of these results are doubtful; see the notes after them.", "values": {"filled_shells": {"N 2p": {"electrons_per_atom": 4.1, "centre_eV": -6.15, "lower_mark_eV": -9.2, "upper_mark_eV": -2.5}, "H 1s": {"electrons_per_atom": 0.5, "centre_eV": -6.87, "lower_mark_eV": -10.4, "upper_mark_eV": -3.5}, "Cu 3d": {"electrons_per_atom": 9.3, "centre_eV": -2.25, "lower_mark_eV": -4.6, "upper_mark_eV": -1.0}, "Zn 3d": {"electrons_per_atom": 10.0, "centre_eV": -5.4, "lower_mark_eV": -6.8, "upper_mark_eV": -3.5}, "C 2p": {"electrons_per_atom": 2.2, "centre_eV": -6.33, "lower_mark_eV": -9.5, "upper_mark_eV": -2.5}, "O 2p": {"electrons_per_atom": 4.7, "centre_eV": -4.91, "lower_mark_eV": -8.5, "upper_mark_eV": -1.4}}, "shares_within_0.3_eV_of_the_valence_band_top_percent": {"N 2p": 52, "Cu 3d": 33, "H 1s": 3, "C 2p": 2, "O 2p": 1, "the rest": 8}, "shares_within_0.3_eV_of_the_conduction_band_bottom_percent": {"C 2p": 55, "O 2p": 42, "the rest": 3}, "shares_of_the_highest_filled_state_percent": {"N 2p": 52, "Cu 3d": 33, "H 1s": 3, "C 2p": 3, "the rest": 8}, "shares_of_the_lowest_empty_state_percent": {"C 2p": 54, "O 2p": 42, "the rest": 3}, "other_spins_edge_below_the_valence_band_top_eV": 0.51, "other_spins_edge_above_the_conduction_band_bottom_eV": 0.0, "top_and_bottom_have_opposite_spins": true}, "structure": {"cell": {"a": 7.045, "b": 8.315, "c": 9.229, "alpha": 102.93, "beta": 105.85, "gamma": 108.4}, "sites": [["N", "2i", -0.005, 0.7505, 0.9555], ["N", "2i", 0.3148, 0.1204, 0.0401], ["H", "2i", -0.0056, 0.7068, 0.8427], ["H", "2i", 0.1284, 0.7522, 0.0353], ["H", "2i", 0.179, 0.3493, 0.9107], ["H", "2i", 0.2464, 0.5116, 0.099], ["H", "2i", 0.2698, 0.3685, 0.4343], ["H", "2i", 0.3233, 0.5516, 0.4033], ["H", "2i", 0.3333, 0.0908, 0.933], ["H", "2i", 0.4067, 0.0742, 0.1118], ["H", "2i", 0.4235, 0.3481, 0.2401], ["H", "2i", 0.5342, 0.3913, 0.0966], ["Cu", "1a", 0, 0, 0], ["Zn", "1g", 0, 0.5, 0.5], ["C", "2i", 0.1054, 0.8215, 0.4388], ["C", "2i", 0.1515, 0.986, 0.3973], ["C", "2i", 0.2054, 0.3695, 0.0368], ["C", "2i", 0.2575, 0.8635, 0.5987], ["C", "2i", 0.3434, 0.1263, 0.5329], ["C", "2i", 0.3866, 0.3172, 0.112], ["C", "2i", 0.4074, 0.0522, 0.6596], ["O", "2i", 0.0403, 0.3326, 0.6401], ["O", "2i", 0.0504, 0.0098, 0.2772], ["O", "2i", 0.2018, 0.4443, 0.392], ["O", "2i", 0.2505, 0.7497, 0.6682], ["O", "2i", 0.43, 0.2842, 0.5379], ["O", "2i", 0.4454, 0.8664, 0.2065]], "relaxed_in": "r²SCAN+rVV10", "starting_structure": "a measured one from the Crystallography Open Database"}, "ground_state": {"method": "r²SCAN+rVV10", "program": "our DFT code", "energy_above_hull_meV_per_atom": 200, "magnetic_order": "ferromagnetic", "kind_of_order_is_decided_in_this_method": false}, "notes_on_the_results": {"notes": ["What a shell has below the lowest energy that is counted, as in the 2s bands of N, O and F, is left out, so its count can be short. That limit may run through a band here, so the marks and centres of H 1s may depend on it.", "The remaining notes are on the crystal's structure and ground state.", "The magnetic order is undecided, since the lowest states are too close to rank with confidence. The spins lie 7.0 Å or more apart and hardly couple, so they would be paramagnetic at all but the lowest temperatures."]}, "run_times": {"this_property": ["Our DFT code, r²SCAN+rVV10 single point with density of states (52 atoms, 48 k-points, 504-point k-mesh for the density of states, spin-polarised): 14 min on 16 vCPUs (AMD EPYC)."]}}